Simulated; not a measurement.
{"formula": "Y5ZrPt6", "space_group": "Immm", "property": "relaxed structure and formation energy", "method": {"name": "r²SCAN", "program": "our DFT code", "known_error": "On alloys and other crystals with few anions or none in our tests, it missed measured formation enthalpies by 0.05 eV per atom and volumes by 1.5% on average. Its competing phases and elements may have used any of our builds. Put on one zero, their energies agreed within 0.13 meV per atom in nine of ten, but about one magnetic run in fifty ended in another state."}, "notes": ["A learned potential took the relaxation's first steps, and DFT finished it. No distortion of lower symmetry was looked for, except any that an order of spins or orbitals brings, so the crystal may be unstable against one.", "The values with spin–orbit coupling rest on a further run, with no atom moved. All the others leave it out. In our tests on six compounds, our DFT code and VASP differed by 0.01 eV per atom on average in the coupling's effect on the formation energy.", "The hull is built from a list of measured and predicted phases of these elements, in the same method. Most of those were relaxed by a learned potential and then loosely by DFT, which in a few left the potential's cell as it was.", "In our tests the cohesive energies of 22 transition metals missed by 0.4 eV per atom on average, and a compound carries its elements' errors in proportion.", "The states at the Fermi level are averaged over about 0.1 eV.", "A label such as Y1 counts that element's sites, in the structure's order.", "The formation energy is relative to hcp Y (ferromagnetic in r²SCAN, unlike the real metal; the moments lower that metal by about 40 meV per Y atom), ω-Zr (lower in r²SCAN than its usual form) and fcc Pt.", "Our list of phases has no other structure of this formula, so none was compared."], "structure": {"cell": {"a": 4.85, "b": 6.936, "c": 14.85}, "sites": [["Y", "2a", 0, 0, 0], ["Y", "4i", 0, 0, 0.3282], ["Y", "4j", 0.5, 0, 0.1642], ["Zr", "2d", 0.5, 0, 0.5], ["Pt", "4h", 0, 0.2227, 0.5], ["Pt", "8l", 0, 0.264, 0.1528]], "relaxed_in": "r²SCAN", "before_relaxation": {"source": "a calculated one from the Alexandria database", "space_group": "Immm", "cell": {"a": 4.904, "b": 6.946, "c": 14.902}, "sites": [["Y", "2a", 0, 0, 0], ["Y", "4i", 0, 0, 0.3286], ["Y", "4j", 0.5, 0, 0.1644], ["Zr", "2d", 0.5, 0, 0.5], ["Pt", "4h", 0, 0.225, 0.5], ["Pt", "8l", 0, 0.2638, 0.1542]]}}, "values": {"formation_energy_eV_per_atom": -1.229, "energy_above_hull_meV_per_atom": 98, "cohesive_energy_eV_per_atom": 6.26, "band_gap_eV": 0.0, "states_at_fermi_level_per_eV_per_atom": 0.62, "unenhanced_sommerfeld_coefficient_mJ_per_K2_per_mol_of_atoms": 1.45, "density_g_per_cm3": 11.34, "volume_Å3_per_atom": 20.81, "magnetic_order": "none", "formation_energy_with_spin_orbit_eV_per_atom": -1.199, "band_gap_with_spin_orbit_eV": 0.0, "states_at_fermi_level_with_spin_orbit_per_eV_per_atom": 0.64, "dimensions_of_bonding": 3, "is_polar": false, "nearest_neighbours_Å": {"Zr–Pt": 2.8, "Y–Pt": 2.92}, "neighbours": {"Y1": "8 Pt (4 at 2.92 and 4 at 3.09 Å), 4 Y at 3.44 Å and 2 Zr at 3.47 Å", "Y2": "8 Pt (4 at 2.94, 2 at 2.98 and 2 at 3.18 Å), 4 Y (2 at 3.44 and 2 at 3.47 Å) and 2 Zr at 3.52 Å", "Y3": "8 Pt (4 at 3.04, 2 at 3.11 and 2 at 3.17 Å) and 6 Y (4 at 3.44 and 2 at 3.47 Å)", "Zr": "8 Pt (4 at 2.80 and 4 at 2.88 Å) and 6 Y (2 at 3.47 and 4 at 3.52 Å)", "Pt1": "2 Zr at 2.88 Å, 6 Y (2 at 2.98, 2 at 3.09 and 2 at 3.11 Å) and 5 Pt (1 at 3.09 and 4 at 3.32 Å)", "Pt2": "1 Zr at 2.80 Å, 7 Y at 2.92 to 3.18 Å and 3 Pt (1 at 3.27 and 2 at 3.32 Å)"}, "lowest_mixture_of_other_formulas": [{"formula": "YPt", "space_group": "Pnma", "share_of_atoms": 0.833, "formation_energy_eV_per_atom": -1.351, "structure_is_from": "the Materials Project"}, {"formula": "ZrPt", "space_group": "Cmcm", "share_of_atoms": 0.167, "formation_energy_eV_per_atom": -1.207, "structure_is_from": "the Materials Project"}], "energy_above_that_mixture_meV_per_atom": 98}, "notes_on_the_results": {"notes": ["No lower state came from starting with parallel spins."]}, "run_times": {"relaxation_and_ground_state": ["The learned potential PET-MAD, first guess at the structure, which DFT may not use (12 atoms): 10 s on 4 vCPUs (AMD EPYC).", "Our DFT code, r²SCAN single point, 4 runs (12 atoms): from 22 s (135 k-points, light settings) to 39 s (135 k-points, spin-polarised, light settings) on 4 vCPUs (Intel Xeon), summing to 2.1 min.", "Our DFT code, r²SCAN single point (12 atoms, 360 k-points): 17 s on 16 vCPUs (Intel Xeon).", "Our DFT code, r²SCAN relaxation, 2 runs (12 atoms, 5 steps): 22 s (160 k-points) and 28 s (360 k-points) on 16 vCPUs (Intel Xeon).", "Our DFT code, r²SCAN single point with band energies (12 atoms, 200 k-points, bands at 175 k-points): 24 s on 16 vCPUs (Intel Xeon).", "Our DFT code, r²SCAN single point with density of states (12 atoms, 72 k-points, 576-point k-mesh for the density of states): 16 s on 16 vCPUs (Intel Xeon).", "Our DFT code, r²SCAN+SOC single point with density of states (12 atoms, 72 k-points, 576-point k-mesh for the density of states): 41 s on 16 vCPUs (Intel Xeon).", "Together these used 49 vCPU-minutes."]}}